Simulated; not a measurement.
{"formula": "Hf2BSe", "space_group": "R-3m", "property": "optical response and colour of a metal", "method": {"name": "r²SCAN", "program": "dft", "known_error": "In our tests on 21 metals, its reflectance near 633 nm missed the measured one by 4 percentage points in the median, but by 19 to 28 in copper, TiN and AuAl₂, and in an earlier test by 38 in VN."}, "notes": ["The spectrum is that of independent particles, without local fields or spin–orbit coupling. The free electrons' damping isn't calculated, but taken as 0.1 eV. The transitions between bands are smeared by 0.1 eV, and their lifetimes, which would smooth peaks and dips, are left out.", "A reflectance is a flat surface's at normal incidence, and the colour is that of its mirror reflection in daylight. They and ε are means over polarisations. The film is free-standing and has that mean ε, and the sunlight is AM1.5G. The sphere is far smaller than the wavelength, and a value for a range is a mean over photon energy. The dip is the lowest clear local minimum from 390 to 750 nm, and its place is only rough.", "The lowest plasmon is taken as the first energy at which ε₁ rises through zero with an ε₂ under 2, or under 5 if that zero is sharp. The strongest peak of energy loss can lie far higher. Over 8 eV ε₁ often grazes zero, so the plasmon can be many eV wide, and another zero could have counted. Its energy hasn't been tested against measurement."], "structure": {"cell": {"a": 3.54, "c": 18.785}, "sites": [["Hf", "6c", 0, 0, 0.268], ["B", "3a", 0, 0, 0], ["Se", "3b", 0, 0, 0.5]], "relaxed_in": "r²SCAN", "starting_structure": "a calculated one from the Alexandria database"}, "values": {"unscreened_plasma_energy_of_free_electrons_eV": 4.59, "least_unscreened_plasma_energy_over_polarisations_eV": 1.86, "polarisation_of_plasmon_and_onset": "across c", "lowest_plasmon_eV": 19.72, "interband_onset_eV": 0.8, "reflectance_percent": {"450 nm": 35, "550 nm": 38, "633 nm": 41, "650 nm": 41}, "permittivity_at_633_nm": {"ε1": 7.9, "ε2": 10}, "dip_in_reflectance": {"wavelength_nm": 480, "reflectance_percent": 34}, "interband_ε2": {"0.5 eV": 0.0, "0.75 eV": 0.3, "1 eV": 4.8, "1.25 eV": 5.8, "1.5 eV": 6.5, "2 eV": 9.9, "3 eV": 12, "5 eV": 9.4}, "colour_CIELAB": {"L*": 68, "a*": 4, "b*": 4, "C*": 5}, "sunlight_absorbed_by_an_opaque_piece_percent": 55, "daylight_through_a_10_nm_film_percent": 41, "width_of_hyperbolic_range_eV": 0.54, "absorption_of_a_small_sphere_in_water_um2_per_um3": {"400 to 700 nm": 13, "700 to 1350 nm": 8.8}, "mean_interband_ε2_from_800_to_2500_nm": 3.6}, "ground_state": {"method": "r²SCAN", "program": "dft", "energy_above_hull_meV_per_atom": 55, "magnetic_order": "none"}, "notes_on_the_results": {"notes": ["The free electrons' plasma energy is 4.59 eV (5.5 across c and 1.9 along c). The plasmon is given for light polarised across c, where the crystal conducts best. That polarisation's ε₁ first rises through zero at 1.45 eV, but with an ε₂ of 7.8 that is too damped to count as a plasmon. The lowest zero that is sharp, or has little loss, is the plasmon at 19.72 eV.", "Up to 8 eV, the mean ε₂ of the transitions between bands has local peaks of 13 at 3.4 eV, 12 at 4.4 eV and 11 at 6.5 eV. For light polarised across c, the ε₂ of the transitions between bands first reaches 1 at 0.80 eV. A clear window, in which it stays under 1 just above the plasmon, is looked for only where the plasmon lies under 5 eV.", "Between 0.5 and 5 eV, a small sphere of it in water absorbs with its most prominent peak at 1.38 eV, where its cross-section for each volume is 12 μm² per μm³ and ε is −1.6 + 8.0i for the polarisation that absorbs most. By 5 eV that cross-section has risen further, to 39. The sphere's plasmon needs ε₁ near −3.5 and a small ε₂.", "From 0.49 eV to 1.03 eV the crystal is hyperbolic: ε₁ is negative for one polarisation and positive for another, and in both larger in size than ε₂. The loss matters least at 0.68 eV, where ε is −47 + 9.4i across c and 10 + 1.1i along c. Its lower end is set by the positive ε₁, and just beyond it ε is 2.5 + 3.0i along c. Its upper end is set by the negative ε₁, and just beyond it ε is −9.6 + 10i across c.", "The remaining notes are on the crystal's structure and ground state.", "The crystal lies 55 meV per atom above another structure of this formula, one from our own calculations in space group P6_3/mmc."]}, "run_times": {"this_property": ["r²SCAN single point with independent-particle optics (4 atoms, 864 k-points, 67 bands, k·p interpolation between the k-points): 43 s on 4 vCPUs (AMD EPYC)."]}}